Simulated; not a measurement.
{"formula": "BaBi2O6", "space_group": "P-31m", "property": "Seebeck coefficient against doping and temperature", "of": {"carriers": "holes"}, "method": {"name": "Boltzmann equation at a constant relaxation time, on HSE06's bands with spin–orbit coupling", "program": "The DFT code and BoltzTraP2 26.3.1", "known_error": "In our only tests with gaps over 1 eV in r²SCAN, on three oxides and TiCoSb, whose gaps reach 2.2 eV, it fell short of all 14 measured coefficients, typically by a third. Our tests had bands that were fitted to HSE06's levels at fewer k-points."}, "notes": ["Each mass is that of one parabolic band with as many holes and the same conductivity or Seebeck coefficient.", "The values without an axis are for grains of all orientations side by side.", "While one sign of carrier conducts, the coefficient depends on how the relaxation time changes with energy, and not on its length. The second set of values has scattering in proportion to the density of states, which in doped crystals missed measurements by more, nearly always falling short, and sometimes had the wrong sign.", "Doping only moves the Fermi level in the static crystal's bands, which is crude at 10²¹ per cm³. Phonon drag and polarons are left out, and whether the crystal can be so doped or so heated isn't calculated.", "The remaining notes are on the crystal's structure and ground state.", "The gap in r²SCAN is typically 20 to 30% too narrow, by our tests."], "caution": "Some of these results are doubtful; see the notes after them.", "structure": {"cell": {"a": 5.606, "c": 5.779}, "sites": [["Ba", "1a", 0, 0, 0], ["Bi", "2d", "1/3", "2/3", 0.5], ["O", "6k", 0.3805, 0, 0.295]], "relaxed_in": "r²SCAN", "starting_structure": "a calculated one, made by putting other elements into a structure from the Materials Project or the Crystallography Open Database and relaxing it with the learned potential PET-OMat"}, "values": {"net_doping_per_cm3": [1e+18, 1e+19, 1e+20, 1e+21], "seebeck_coefficient_microvolt_per_K": {"300 K": [786, 588, 390, 196], "600 K": [852, 654, 456, 258], "900 K": [892, 694, 496, 298]}, "seebeck_coefficient_with_scattering_by_density_of_states_microvolt_per_K": {"300 K": [746, 548, 350, 154], "600 K": [821, 622, 424, 228], "900 K": [875, 676, 478, 282]}, "seebeck_coefficient_by_axis_microvolt_per_K": {"a": {"300 K": [775, 577, 379, 186], "600 K": [852, 653, 455, 259], "900 K": [898, 699, 501, 304]}, "c": {"300 K": [800, 602, 404, 207], "600 K": [854, 655, 457, 258], "900 K": [886, 687, 489, 290]}}, "conductivity_over_relaxation_time_1e18_per_ohm_m_s": {"300 K": [0.0072, 0.072, 0.71, 6.6], "600 K": [0.0045, 0.045, 0.45, 4.3], "900 K": [0.0033, 0.033, 0.33, 3.2]}, "conductivity_over_relaxation_time_by_axis_1e18_per_ohm_m_s": {"a": {"300 K": [0.0062, 0.062, 0.62, 5.6], "600 K": [0.0037, 0.037, 0.37, 3.5], "900 K": [0.0027, 0.027, 0.27, 2.6]}, "c": {"300 K": [0.0091, 0.091, 0.91, 8.8], "600 K": [0.0061, 0.061, 0.61, 5.8], "900 K": [0.0044, 0.044, 0.44, 4.2]}}, "fermi_level_below_the_valence_band_top_eV": {"300 K": [-0.18, -0.12, -0.06, 0.0], "600 K": [-0.42, -0.3, -0.18, -0.06], "900 K": [-0.68, -0.5, -0.32, -0.14]}, "conductivity_mass_in_electron_masses": {"300 K": [3.9, 3.9, 4.0, 4.2], "600 K": [6.2, 6.2, 6.2, 6.6], "900 K": [8.6, 8.6, 8.6, 8.9]}, "seebeck_mass_in_electron_masses": {"300 K": [9.6, 9.6, 9.6, 9.2], "600 K": [8.1, 8.1, 8.0, 7.8], "900 K": [7.3, 7.3, 7.3, 7.2]}, "highest_power_factor_over_relaxation_time_1e10_W_per_m_K2_s": {"300 K": 25, "600 K": 29, "900 K": 28}, "doping_at_that_power_factor_per_cm3": {"300 K": 1e+21, "600 K": 1e+21, "900 K": 1e+21}, "seebeck_coefficient_at_that_power_factor_microvolt_per_K": {"300 K": 196, "600 K": 258, "900 K": 298}, "gap_of_these_bands_eV": 2.84}, "ground_state": {"method": "r²SCAN", "program": "dft", "energy_above_hull_meV_per_atom": 0, "magnetic_order": "none"}, "notes_on_the_results": {"notes": ["HSE06's levels were calculated at every k-point. A rough fit to them, from r²SCAN's bands, served only to choose the first of those k-points.", "The bands have a gap of 2.84 eV, against a gap of 1.95 eV in r²SCAN with spin–orbit coupling.", "Within 0.3 eV of their top, the valence bands have maxima at a point near k = (0.12, 0.13, 0.11) (one valley), at a point near k = (0.11, 0.1, 0) (one valley, 0.03 eV lower), at a point near k = (0.25, 0.03, 0.01) (one valley, 0.14 eV lower), at L (3 valleys, 0.17 eV lower) and further off at other points. Here k is in the reciprocal axes of the conventional cell. Valleys with a barrier of under 15 meV between them count as one. Where two bands cross, the interpolation can make the crossing look like a valley.", "The sums count the calculated bands' states within 1.2 eV of the band edges, with BoltzTraP2's limit on the Fermi function's argument (fd._FD_XMAX) set to 60. For the second set, our script finds the mean squared velocity at each energy in bins of 0.005 meV, on up to eight randomly shifted k-meshes.", "BoltzTraP2 interpolated the bands from 65 k-points that symmetry leaves distinct, and misses further points near the edges by about 3 meV. As a check, the sums were repeated with those further points in the interpolation, with other random shifts. That changes the given tables of Seebeck coefficients and conductivities by 2% or less, with a coefficient's size taken as at least 86 μV/K and at most 500.", "The highest power factor is sought among the dopings of 10¹⁷ to 10²¹ per cm³ that give the coefficient the carriers' own sign, and leave the Fermi level within 0.5 eV of the gap. At 300, 600 and 900 K it is still rising at one of those limits.", "The remaining notes are on the crystal's structure and ground state.", "Learned potentials relaxed some other structures of this formula and put them higher, and DFT didn't calculate them, so one may still be lower."]}, "run_times": {"this_property": ["r²SCAN+SOC single point with band energies, 2 runs (9 atoms, 4×4×4 k-mesh): 13 s (bands at 44 k-points) and 13 s (bands at 61 k-points) on 16 vCPUs (AMD EPYC).", "r²SCAN+SOC single point with band energies, 4 runs (9 atoms, 4×4×4 k-mesh): from 8 s (bands at 3 k-points) to 18 s (bands at 9 k-points) on 4 vCPUs (AMD EPYC), summing to 47 s.", "Gaussian-process model of a hybrid's correction to the bands, 4 runs: 1 to 2 s each on 4 vCPUs, summing to 5 s.", "HSE06+SOC single point with band energies, 4 runs (9 atoms, 48 k-points, light settings): from 70 s (bands at 13 k-points) to 4.8 min (bands at 97 k-points) on 16 vCPUs, summing to 8.8 min.", "BoltzTraP2, band interpolation and Boltzmann transport, 2 runs (9 atoms, 11 bands): 32 s (65 irreducible k-points) and 48 s (97 irreducible k-points) on 4 vCPUs (Intel Xeon).", "BoltzTraP2, band interpolation and search for valleys (9 atoms, 11 bands, 65 irreducible k-points): 6 s on 4 vCPUs (Intel Xeon).", "Together these used 2.6 vCPU-hours."]}}